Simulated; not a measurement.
{"step": "AlH3(N(CH3)3)* → AlH3* + N(CH3)3*", "face": "CoAl(110)", "about": "Part of a network of reactions for the thermal atomic layer deposition of CoAl on itself. The slab was cut from the crystal at rev-vdW-DF2's lattice (a = 2.839 Å), and is 6.2 Å thick, with its lowest 50% of atoms held and Al and Co outermost. It's the face that NiAl and RhAl have lowest in rev-vdW-DF2, and its surface energy is 5% above that of CoAl's own lowest, (210), at the middle of the film's range of chemical potentials. In rev-vdW-DF2's tests of this slab with Cl, CO and an adatom, a finer k-mesh than the energies' moved an energy of adsorption by up to 0.02 eV (0.8%), a wider cell (where the site was the same) by 0.006 eV (0.3%), and more held layers by 0.04 eV (1.9%), where the percentages are of those energies' mean size. The clean slab has no moment in rev-vdW-DF2, but r²SCAN+rVV10 has a magnetic state that is 41 meV an atom lower, which isn't used.", "method": "Plane-wave PAW DFT in our DFT code. rev-vdW-DF2 made the structures and vibrations, from starts that learned potentials proposed, and r²SCAN+rVV10, optB88-vdW and RPBE are single points on those structures. optB88-vdW is close kin to rev-vdW-DF2, so their agreement shows little, and RPBE has no dispersion, so it binds large fragments too weakly. A star marks what is adsorbed. Each fragment is alone in its cell on a clean face, where a film that grows is crowded and rough. Energies are electronic, with no zero-point energy unless they say so. The slab is Al32Co32, with its lowest 32 atoms held, in a cell of 0.91 nm² by 25 Å, with a dipole correction. Its k-mesh is 2×2 shifted for structures and 3×3 shifted for energies, which are extrapolated from a Gaussian smearing of 0.2 eV. Each energy had a search for lower electronic states. rev-vdW-DF2's also tested for a magnet, and the other methods have spin only where it found one. Wavenumbers are with the slab held still, so by the reduced mass the stretch of a bond to one of its atoms is too low, by up to about half where that atom is much the lighter. Reactants and products are each at their lowest found, and apart, from runs that aren't among those timed here. For a metal complex that any cycle doses, a whole silane, H2, O2, O3 and N2O, that is only among the forms in which it lands from the gas. Free molecules and solids were relaxed in rev-vdW-DF2 too, in cells and meshes of their own, and each method has one cutoff for them and the slab. Atoms count as bonded within 1.22 times the sum of their covalent radii plus 0.1 Å, and hollows of different stacking aren't told apart.", "search": "The learned potential PET-MAD began 18 scans and 40 guesses with the bonds half made, and refined the lowest, which it also tried at 24 other places. Another learned potential climbed from 32 copies of the lowest tops. DFT tried 3 of the lowest paths, and a lower one may exist. Moves between sites and conformers are taken to be faster than the step. One calculator jumped between all these structures, which is the likely cause of any warning on its trajectory's energy.", "known_errors": ["Against 15 barriers of small molecules on Ru, Rh, Ir and NiAl, derived from measurements (three are those of functionals that match molecular beams, one of them RPBE), the mean absolute error was 0.41 eV (46% of the mean size) in rev-vdW-DF2, 0.50 (55%) in r²SCAN+rVV10, 0.35 (39%) in optB88-vdW and 0.16 (18%) in RPBE. On average rev-vdW-DF2 put the 7 from the gas 0.56 eV (77%) too low, the 5 splittings on the surface 0.29 eV (31%) too low and the 3 recombinations 0.28 eV (22%) too high. In rev-vdW-DF2, 29 differences between them of over 0.2 eV (0.87 on average) were 58% off, and 86% had the right sign. So rev-vdW-DF2 missed our pass mark (0.2 eV and 25%, with differences under 50% off and 85% right in sign). RPBE met it. Trends between faces are barely tested. No measured case had a halogen, a precursor or a large ligand, or was on Mo or a silicide.", "In all 26 whole reactions that were checked against tabulated enthalpies (of metal halides, carbonyls and RuO₄), all four methods put the way from the gaseous precursor to the film too far uphill, by a mean 1.6 to 1.9 eV a molecule (47% to 57% of the mean size). Their spread doesn't show this error, and how it's shared among the steps is unknown.", "A random 162 steps were searched again on PET-MAD alone, about three times as hard and from another seed. In rev-vdW-DF2 its top was over 0.1 eV lower (about 14% of a typical barrier) in 24, and that much higher in 11. Only 10 of the lower ones were converged saddles that lead to the products, and those were at most 0.5 eV lower.", "As a test of the program alone, VASP made r²SCAN+rVV10 single points on the same structures for 1099 steps of smaller fragments without spin. Its barriers differed from our DFT code's by a mean 0.004 eV (0.6% of their mean size), and by at most 0.03."], "outcome": "The top is a saddle that was converged on DFT's forces, with a negative curvature along its mode. DFT relaxations from its two sides gave the structures before and after it. Those could stop at 0.05 eV/Å, so either may be a shelf and no true minimum.", "top_above_the_reactants_eV": {"rev-vdW-DF2": 0.77, "r²SCAN+rVV10": 0.88, "optB88-vdW": 0.76, "RPBE": 0.59, "range": "0.29 eV, 39% of their mean size (0.12 eV without RPBE)"}, "top_above_the_free_molecule_eV": {"rev-vdW-DF2": -2.67, "r²SCAN+rVV10": -3.04, "optB88-vdW": -2.53, "RPBE": -1.88, "range": "1.16 eV, 46% of their mean size (0.51 eV without RPBE)", "signs": "agree"}, "reaction_energy_eV": {"rev-vdW-DF2": 0.28, "r²SCAN+rVV10": 0.37, "optB88-vdW": 0.28, "RPBE": 0.38, "range": "0.10 eV, 31% of their mean size (0.09 eV without RPBE)", "signs": "agree"}, "rates": {"about": "By transition-state theory, at kT/h over the highest in free energy of the top and the two sides, with no tunnelling, diffusion or count of equivalent paths. Where two fragments meet, a constant is per site, and is to be multiplied by both coverages. The adsorbate's atoms vibrate harmonically on a rigid slab, with imaginary modes and those under 50 cm⁻¹ raised to that, which understates the entropy of what is loosely bound.", "°C": [200, 300, 400], "forward": {"rev-vdW-DF2_zero_point_change_to_the_top_eV": -0.1, "rev-vdW-DF2_prefactor_over_the_top_at_300_°C_per_s": "5.2e+13", "log10_rate_constant_per_s": {"rev-vdW-DF2": [6.4, 7.8, 8.7], "r²SCAN+rVV10": [5.3, 6.8, 7.9], "optB88-vdW": [6.5, 7.9, 8.8], "RPBE": [8.3, 9.4, 10.1], "range": [3.0, 2.6, 2.2], "range_without_RPBE": [1.2, 1.1, 0.9]}}, "backward": {"rev-vdW-DF2_zero_point_change_to_the_top_eV": -0.03, "rev-vdW-DF2_prefactor_over_the_top_at_300_°C_per_s": "2.3e+13", "log10_rate_constant_per_s": {"rev-vdW-DF2": [8.4, 9.3, 10.0], "r²SCAN+rVV10": [8.3, 9.2, 9.9], "optB88-vdW": [8.6, 9.4, 10.1], "RPBE": [11.5, 11.8, 12.1], "range": [3.2, 2.6, 2.2], "range_without_RPBE": [0.3, 0.2, 0.2]}}, "from_the_gas": {"about": "Of an ideal gas that is trapped at every collision, and then either leaves or takes this step, on 15 sites a nm².", "collisions_per_site_and_s_at_10_Pa": [8600.0, 7800.0, 7200.0], "log10_chance_per_collision": {"rev-vdW-DF2": [0.0, 0.0, 0.0], "r²SCAN+rVV10": [0.0, 0.0, 0.0], "optB88-vdW": [0.0, 0.0, 0.0], "RPBE": [0.0, 0.0, 0.0], "range": [0.0, 0.0, 0.0], "range_without_RPBE": [0.0, 0.0, 0.0]}}}, "in_rev-vdW-DF2": {"apart": {"AlH3(N(CH3)3)*": "Al to 2 Al and 2 Co; H to 1 Co (×2)", "AlH3*": "Al to 2 Al and 2 Co; H to 1 Co (×2)", "N(CH3)3*": "N to 1 Al"}, "along_the_path": {"before": {"eV_against_the_top_on_the_structures_mesh": -0.77, "parting_Al1–N6_Å": 2.1, "bonded": "Al to 2 Al and 2 Co; H to 1 Co (×2)"}, "top": {"eV_against_the_top_on_the_structures_mesh": 0.0, "parting_Al1–N6_Å": 3.66, "bonded": "Al to 2 Al and 2 Co; H to 1 Co (×2)"}, "after": {"eV_against_the_top_on_the_structures_mesh": -0.35, "parting_Al1–N6_Å": 4.02, "bonded": "Al to 2 Al and 2 Co; N to 1 Al; H to 1 Co (×2)"}}, "at_the_top": {"bonds_to_the_slab_Å": {"Al1–Co(s)": [2.33, 2.35], "Al1–Al(s)": [2.79, 2.82], "H15–Co(s)": [1.53], "H16–Co(s)": [1.53]}, "own_bonds_Å": {"C2–N6": 1.46, "N6–C7": 1.46, "N6–C11": 1.46, "Al1–H15": 1.99, "Al1–H16": 1.99, "Al1–H17": 1.58}, "bader_charge_e": 0.38, "bader_charges_e": {"Al1": 1.83, "C2": 0.33, "N6": -0.96, "C7": 0.32, "C11": 0.32}, "work_function_eV": {"clean": 5.0, "with_it": 4.48}, "d_band_centre_of_the_bonded_atoms_when_clean_eV": -0.72, "largest_move_of_a_slab_atom_Å": 0.15, "wavenumbers_cm-1": "28i 38 51 54 82 90 144 186 240 244 263 281 294 328 385 413 422 465 503 572 604 818 1021 1023 1035 1080 1084 1166 1250 1253 1387 1389 1414 1425 1428 1431 1446 1451 1457 1765 1771 1898 2813 2820 2831 2949 2966 2970 2992 3014 3019", "structure_Å": "Al1 0.00 0.00 1.78; C2 -0.06 -3.04 4.31; H3 -0.47 -2.02 4.40; H4 -0.81 -3.68 3.84; H5 0.14 -3.42 5.34; N6 1.15 -3.02 3.50; C7 2.16 -2.13 4.06; H8 2.51 -2.48 5.07; H9 1.75 -1.12 4.17; H10 3.04 -2.09 3.39; C11 1.69 -4.37 3.37; H12 1.96 -4.80 4.36; H13 2.60 -4.35 2.74; H14 0.96 -5.04 2.89; H15 1.11 1.61 1.39; H16 -1.05 -1.63 1.36; H17 -0.14 0.13 3.35; Al(s) 1.75 -1.20 -0.08; Al(s) -1.66 1.21 -0.10; Co(s) -0.79 -1.17 -0.07; Co(s) 0.87 1.17 -0.06"}}, "doubts": ["Some of these results are doubtful; see the notes after them."], "notes_on_the_results": {"doubts": ["On PET-MAD the molecule broke as it landed in 21 of 112 tries, so it probably also has a faster way to split than this one."]}, "run_times": ["a search for a fragment's poses with the learned potential PET-MAD (81 atoms): 1,030 s on 16 vCPUs (AMD EPYC).", "a search for a step's saddles with the learned potential PET-MAD (81 atoms): 1,533 s on 16 vCPUs (AMD EPYC).", "rev-vdW-DF2 search for a saddle and its ends in our DFT code, with the learned potential PET-MAD choosing the steps, 2 runs (81 atoms): 579 to 1,729 s each on 16 vCPUs (AMD EPYC).", "rev-vdW-DF2 relaxation of a slab in our DFT code (64 atoms): 17 s on 16 vCPUs (AMD EPYC).", "rev-vdW-DF2 single point on a slab in our DFT code, with a search for lower electronic states, 3 runs (64 to 81 atoms): 11 to 450 s each on 16 vCPUs (AMD EPYC).", "r²SCAN+rVV10 single point on a slab in our DFT code, with a search for lower electronic states, 2 runs (64 to 81 atoms): 66 to 150 s each on 16 vCPUs (AMD EPYC).", "optB88-vdW single point on a slab in our DFT code, with a search for lower electronic states, 2 runs (64 to 81 atoms): 23 to 63 s each on 16 vCPUs (AMD EPYC).", "RPBE single point on a slab in our DFT code, with a search for lower electronic states, 2 runs (64 to 81 atoms): 18 to 30 s each on 16 vCPUs (AMD EPYC).", "searches for saddles and their ends with a learned potential, and not DFT (81 atoms): 44 s on one shared H100.", "rev-vdW-DF2 force constants of an adsorbate by finite differences in our DFT code, 3 runs (81 atoms): 380 to 606 s each on 16 vCPUs (AMD EPYC)."]}